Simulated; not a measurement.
{"formula": "Cu2Cr2O7", "space_group": "Fdd2", "property": "refractive index and optical absorption", "method": {"name": "r²SCAN+U by independent particles, moved to HSE06's gap, without excitons, local fields, phonons or spin–orbit coupling", "program": "dft", "known_error": "We have no test on magnets, and in our tests on 54 other crystals with direct gaps over 1.2 eV, it missed the refractive index measured below the gap by 3% on average."}, "notes": ["HSE06 can hold up moments and open a false gap in a compound that is really a metal, as many with one d electron or a mixed valence are.", "The onsets share the error of HSE06's gap. In our tests on 44 magnetic insulators of 3d metals, HSE06 missed the measured gap, mostly an edge of absorption, by 0.7 eV on average, and was usually too wide.", "Coordinates of k are in the reciprocal axes of the conventional cell.", "The remaining notes are on the crystal's structure and ground state.", "r²SCAN binds monovalent Cu in oxides too weakly against divalent Cu and the metal, by about 0.1 eV for each Cu atom in our test against measurement. So it makes Cu₂O unstable against CuO and Cu, though the real one is stable.", "r²SCAN+U can choose the wrong magnetic order, or give one to a crystal that really has none."], "caution": "Some of these results are doubtful; see the notes after them.", "structure": {"cell": {"a": 8.219, "b": 20.317, "c": 6.427}, "sites": [["Cu", "16b", 0.1058, 0.0826, 0], ["Cr", "16b", 0.0957, 0.3017, 0.7408], ["O", "8a", 0, 0, 0.4073], ["O", "16b", 0.0719, 0.3531, 0.5292], ["O", "16b", 0.0665, 0.2446, 0.2747], ["O", "16b", 0.0855, 0.0898, 0.7018]], "relaxed_in": "r²SCAN+U (U = 1 eV on Cr)", "starting_structure": "a guess, made by putting other elements into another crystal's structure, and relaxing or resizing it with learned potentials"}, "values": {"refractive_index_at_long_wavelengths": 2.74, "electronic_permittivity": 7.48, "refractive_index_at_589_nm": 3.56, "refractive_index_at_589_nm_by_polarisation": {"along a": 3.51, "along b": 3.51, "along c": 3.66}, "birefringence_at_long_wavelengths": 0.102, "birefringence_at_589_nm": 0.156, "abbe_number": null, "onset_of_direct_absorption_at_1_per_μm_eV": 2.24, "onset_above_band_gap_eV": 0.18, "onset_of_direct_absorption_at_10_per_μm_eV": 2.24, "direct_absorption_at_589_nm_per_μm": 0, "efficiency_of_an_ideal_solar_cell_0.5_μm_thick_by_direct_absorption_percent": 16.0}, "ground_state": {"method": "r²SCAN+U", "program": "dft", "energy_above_hull_meV_per_atom": 56, "magnetic_order": "ferrimagnetic"}, "notes_on_the_results": {"notes": ["Every transition is moved up by 1.97 eV, which makes the least direct gap 2.24 eV, as in HSE06. The band gap in HSE06 is 2.05 eV, and without phonons nothing is absorbed between the two.", "The transition across r²SCAN+U's least direct gap, at a point near k = (0.03, 0.46, 0.78), is weak: its Kane energy 2|p|²/m is 0.11 eV, as a mean over polarisations (0.00 along a, 0.07 along b and 0.27 along c). No transition at that point up to 3.0 eV higher has a mean Kane energy of 1 eV. But absorption is strong just above that gap, so the transition across the least direct gap doesn't describe the edge.", "Up to 9 eV, the mean ε₂, smoothed by 0.1 eV, has peaks of 12 at 2.8 eV, 5.2 at 4.4 eV and 6.4 at 6.0 eV.", "The mean index rises by 0.0685 from 656 to 486 nm, for an Abbe number of 37.6, which doesn't count, since the crystal absorbs at or near those wavelengths.", "Sunlight (AM1.5G) offers 13.4 mA/cm² above the band gap of 2.05 eV, of which a film 500 nm thick on a mirror, with no reflection at its front, absorbs 10.0 by direct transitions. With only the radiative loss of a perfect absorber with that gap, a film's efficiency would be 16.0%. That is as uncertain as the absorption near the edge.", "The shift exceeds the gap that it corrects, so the strength of the absorption near the edge is uncertain. Where that absorption is strong, the index is uncertain too, even at long wavelengths. In a magnet one shift for all transitions is crude, and those within an ion's own shell, which colour many such crystals, are missing.", "The remaining notes are on the crystal's structure and ground state.", "Another structure of this formula, one built by analogy in space group P-1, lies 21 meV per atom below the crystal.", "The crystal has moments on Cu, which has no U, and in our tests on such compounds so narrow a gap in r²SCAN+U was typically a seventh of HSE06's."]}, "run_times": {"this_property": ["HSE06 single point with band energies (22 atoms, 32 k-points, bands at 4 k-points, spin-polarised): 91 s on 16 vCPUs (AMD EPYC).", "r²SCAN+U single point with independent-particle optics (22 atoms, 147 k-points, 189 bands, k·p interpolation between the k-points, spin-polarised): 92 s on 16 vCPUs (AMD EPYC).", "r²SCAN+U single point with independent-particle optics (22 atoms, 147 k-points, 1 k-point for the optics, 46 empty bands, spin-polarised): 89 s on 16 vCPUs (AMD EPYC).", "Together these used 73 vCPU-minutes."]}}